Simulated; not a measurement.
{"title": "First ligand exchange, on hydroxylated rutile SnO₂(110), with 4.7 terminal OH and 4.7 bridging OH per nm²: WF₆ binds at O–H and loses F as HF", "sort": "first ligand exchange", "process": "Steps of this sort occur in a precursor's half-cycle of atomic layer deposition. These molecules and this surface are one of many combinations that were calculated for comparison, and need not be a working process.", "equation": "O–H* + WF₆ → O–WF₅* + HF", "notation": "A star marks what is bound to the surface.", "surface": "hydroxylated rutile SnO₂(110), with 4.7 terminal OH and 4.7 bridging OH per nm²", "molecules": ["WF₆, tungsten hexafluoride", "HF, hydrogen fluoride"], "series": [{"series": "on several surfaces: WF₆ binds at X–H and loses F as HF", "what_changes": "the surface", "here": "hydroxylated rutile SnO₂(110), with 4.7 terminal OH and 4.7 bridging OH per nm²"}], "method": {"slab": "The slab was cut from the bulk crystal, with 4 trilayers, of which the lowest 2 are held. Water was split on it, at places that were sought with the learned potential PET-MAD and ranked in r²SCAN+rVV10. Its back has the same ending, which is held too. The cell has r²SCAN+rVV10's own lattice constants. Binding on this face changes with the number of layers. On the bare slab, split water is bound about 0.1 eV (6%) more weakly than with five or six. For this record DFT relaxed all but the 90 held atoms of the slab's 180 (Sn₄₈H₂₄O₁₀₈), in a periodic cell of 11.71 by 11.71 Å at 70° (1.29 nm²) that is 32.5 Å high.", "dft": "Plane-wave PAW DFT in our DFT code, with a cutoff of 570 eV (around which the plane waves fade out), the Γ point alone, Gaussian smearing of 0.01 eV and a dipole correction. Each gas is one molecule in a box, at the same cutoff. Structures were converged on r²SCAN+rVV10's own forces, to 0.03 eV/Å unless a doubt says otherwise, by our optimiser, in which a learned potential only chooses the next point. Each energy is then a single point with a search for lower electronic states, magnetic ones included. The values in HSE06-D3(BJ), rev-vdW-DF2, RPBE and ωB97M-V are such single points on r²SCAN+rVV10's structures, and not those methods' own minima or saddles. RPBE has no dispersion term, so can put a state that dispersion binds, as it does a large adsorbed molecule, far too high.", "search": "Paths were searched with the potential PET-MAD (PET-MAD-S 1.6, learned from r²SCAN without spin), with D3(BJ) added. From 28 choices of reacting atoms it relaxed 264 poses with the bonds half made, tried to climb from 36 of them to saddles, and drove the bonds from 20 other starts, and found 15 paths, repeats included. The choices were of these sorts: at an OH bonded to one Sn, with that group's own hydrogen; at an OH bonded to two Sn, with that group's own hydrogen; at an OH bonded to two Sn, with the proton of a neighbour, an OH bonded to one Sn; at an OH bonded to one Sn, with the proton of a neighbour, an OH bonded to one Sn; at an OH bonded to one Sn, with the proton of a neighbour, an OH bonded to two Sn; at an OH bonded to two Sn, with the proton of a neighbour, an OH bonded to two Sn; at an OH bonded to two Sn, with that group's own hydrogen, from a start that also touches an OH bonded to one Sn; at an OH bonded to one Sn, with that group's own hydrogen, from a start that also touches an OH bonded to two Sn; and 3 more. A second learned potential made 180 further searches for saddles and relaxed 200 poses of the adsorbed gas. The path that is given began as the second potential's proposal. 8 of the lowest paths were then tried in DFT. The record gives one that runs downhill from the gas if there is one, and otherwise the lowest, preferring those without side reactions. Each saddle has a negative curvature in DFT, and was followed down on both sides. A lower path, or another reaction altogether, may exist. Any barrier between the gas and the path's start wasn't searched for in DFT.", "zero_point_terms": "They are harmonic, from the vibrations of 15 atoms at and around the reacting bonds, with all the others held. Each is for r²SCAN+rVV10's own states, and needn't suit a method whose value is between others.", "warnings": "The optimiser's points go through the program's interface for dynamics, which can warn of a trajectory's energy whenever the search jumps to an unrelated structure. A real change of electronic state at a given structure shows against its single point, and is then listed as a doubt."}, "known_errors": ["This sort of step missed our check against measurements. Against 4 measured apparent activation energies, of silanes with silica's OH and of water with Al–CH₃, with zero-point terms added, r²SCAN+rVV10 was off by 0.27 eV on average (31% of their mean size), and too low in 2. On the same structures the error was 0.26 eV (30%) in HSE06-D3(BJ), 0.28 eV (33%) in rev-vdW-DF2, 0.48 eV (56%) in RPBE. Of 5 differences over 0.3 eV between those cases, r²SCAN+rVV10 had the right sign in 3, and was off by 0.45 eV (55%) on average. One reference was measured in supercritical CO₂, and one is our slope through two measured rates. No barrier of a metal precursor, or on a nitride, was checked. As a rough test of energies, one molecule's ligand exchanges in r²SCAN+rVV10 released this share of a whole cycle's measured heat, which includes the film's condensation: 72% for Al₂O₃.", "In 97 random steps of this kind, searched with one potential, a second search with twice the tries found a path more than 0.1 eV lower, or one with no barrier, in 16, where barriers averaged 0.9 eV. Three slower ones hadn't ended, and neither search can find a mechanism that wasn't among its routes.", "On our structures, mostly of non-metals, VASP's single points repeated 133 of r²SCAN+rVV10's barriers to 0.008 eV on average (1% of their mean size), and 159 reaction energies to 0.012 eV (1%). A finer k-mesh moved such values by under 0.01 eV on average (under 1%), and by 0.17 eV at most.", "Energies are electronic ones, extrapolated to no smearing, with no zero-point, thermal or entropy terms and no spin–orbit coupling. They hold for this slab and coverage, and the slab's size wasn't varied for this case."], "reacting_bonds": {"site_and_mechanism": "at an OH bonded to one Sn, with the proton of a neighbour, an OH bonded to one Sn", "bonds_to_form": ["H179–F183", "W181–O174"], "bonds_to_break": ["O172–H179"], "pairs_that_the_search_drew_together": ["H175–O172"], "bonds_free_to_break_or_stay": ["W181–F183", "O174–H175"]}, "outcome": "Two saddles were found on the path. The path's largest rise is from intermediate 1 to the products apart.", "values": [{"quantity": "barrier"}, {"quantity": "saddle's energy from the gas"}, {"quantity": "reverse barrier, out of an earlier well"}, {"quantity": "largest rise", "definition": "Each method's own largest rise from one state to a later one, between the reactants and the products, among the states that it calculated. In r²SCAN+rVV10 it's from intermediate 1 to the products apart.", "eV": {"r²SCAN+rVV10": 1.19, "HSE06-D3(BJ)": 0.94, "rev-vdW-DF2": 0.92, "RPBE": 1.03, "ωB97M-V": 1.08}, "agreement": "The slab's 4 methods with dispersion span 0.27 eV, or 23% of r²SCAN+rVV10's value.", "zero_point_term_to_add_eV": {"r²SCAN+rVV10": -0.13}}, {"quantity": "adsorption energy", "definition": "The energy of the adsorbed complex less that of the reactants apart. It's negative where the gas binds. The value includes a change of the surface's own, in which O161–H167 parted. Only places near the reacting sites were searched.", "eV": {"r²SCAN+rVV10": -0.87, "HSE06-D3(BJ)": -0.76, "rev-vdW-DF2": -0.39, "RPBE": 0.9, "ωB97M-V": -0.91}, "agreement": "The slab's 4 methods with dispersion agree on the sign, and span 0.52 eV, or 60% of r²SCAN+rVV10's value. RPBE, without dispersion, has the opposite sign to r²SCAN+rVV10.", "zero_point_term_to_add_eV": {"r²SCAN+rVV10": 0.07}}, {"quantity": "reaction energy", "definition": "The energy of the products apart less that of the reactants apart. It's negative where the step releases energy. The surface after was relaxed from this path's end, and may not be in its lowest form.", "eV": {"r²SCAN+rVV10": -0.07, "HSE06-D3(BJ)": -0.35, "rev-vdW-DF2": 0.1, "RPBE": 0.52, "ωB97M-V": -0.21}, "agreement": "The slab's 4 methods with dispersion disagree on the sign, and span 0.45 eV. RPBE, without dispersion, has the opposite sign to r²SCAN+rVV10.", "zero_point_term_to_add_eV": {"r²SCAN+rVV10": -0.1}}, {"quantity": "reaction energy to the lowest product found", "definition": "The same equation's energy, to the lowest product of a separate search over sites and conformers, which a learned potential proposed and DFT relaxed. No path to that product was calculated. This case's series take this value. Its route or site, before it relaxed: at an OH bonded to one Sn, with that group's own hydrogen. In it O174 is bonded to W181 and Sn144; W181 is bonded to O174, F185, F187, F183, F184 and F186.", "eV": {"r²SCAN+rVV10": -0.43, "HSE06-D3(BJ)": -0.69, "rev-vdW-DF2": -0.26, "RPBE": 0.2, "ωB97M-V": -0.56}, "agreement": "RPBE, without dispersion, has the opposite sign to r²SCAN+rVV10."}, {"quantity": "reaction energy before anything leaves", "definition": "The energy of the path's end less that of the reactants apart.", "eV": {"r²SCAN+rVV10": -0.74, "HSE06-D3(BJ)": -0.96, "rev-vdW-DF2": -0.48, "RPBE": 0.25, "ωB97M-V": -0.81}, "agreement": "The slab's 4 methods with dispersion agree on the sign, and span 0.48 eV, or 65% of r²SCAN+rVV10's value. RPBE, without dispersion, has the opposite sign to r²SCAN+rVV10.", "zero_point_term_to_add_eV": {"r²SCAN+rVV10": -0.02}}, {"quantity": "desorption energy of what leaves", "definition": "The energy of the products apart less that of the path's end. It includes the surface's relaxation afterwards, and no barrier to it was searched for.", "eV": {"r²SCAN+rVV10": 0.67, "HSE06-D3(BJ)": 0.61, "rev-vdW-DF2": 0.58, "RPBE": 0.27, "ωB97M-V": 0.61}, "agreement": "The slab's 4 methods with dispersion agree on the sign, and span 0.09 eV, or 13% of r²SCAN+rVV10's value. RPBE, without dispersion, has the same sign as r²SCAN+rVV10.", "zero_point_term_to_add_eV": {"r²SCAN+rVV10": -0.08}}], "notes": ["Where two minima follow each other on the path, the saddle between them wasn't located. They can differ in conformation or in bonding."], "states": {"about": "All of these are r²SCAN+rVV10's, unless a key names another method. An atom's number is its place in the cell, and a bonded neighbour is any atom within about 1.3 times the sum of the covalent radii, which at a saddle can be a mere contact. Energies count from the surface before the step, with any arriving gas far away. An imaginary wavenumber is from DFT's curvature along a direction that the optimiser's model gave, so its size is a lower limit. Stiff vibrations are the harmonic ones above 1300 cm⁻¹, of the atoms around the reacting bonds alone. A slab's gap and edges are those of the whole thin slab at its k-points, surface states and underside included, so they aren't the material's own. Where a molecule has no bound empty level, its LUMO is a state of its box. The dipole is the whole cell's, and is positive where its positive end is on top.", "in_order": [{"state": "the surface before the step", "is": "a minimum", "lengths_Å": {"O172–H179": 0.97, "H175–O172": 2.43, "O174–H175": 0.97}, "stiff_vibrations_per_cm": [3001, 3733, 3738], "bonded_neighbours_Å": {"O172": "H179 0.97, Sn142 2.02", "O174": "H175 0.97, Sn144 2.02", "H175": "O174 0.97", "H179": "O172 0.97"}, "bader_charges_e": {"O172": -1.24, "O174": -1.24, "H175": 0.59, "H179": 0.59}, "gap_eV": {"r²SCAN+rVV10": 2.29, "HSE06-D3(BJ)": 3.39}, "band_edges_from_the_vacuum_eV": {"r²SCAN+rVV10": {"highest_filled": -7.49, "lowest_empty": -5.2}, "HSE06-D3(BJ)": {"highest_filled": -8.39, "lowest_empty": -5.0}}, "dipole_e_Å": 0.0}, {"state": "the arriving gas", "is": "a molecule of WF₆", "lengths_Å": {"W181–F183": 1.84}, "bonded_neighbours_Å": {"W181": "F187 1.84, F186 1.84, F185 1.84, F182 1.84, F183 1.84, F184 1.84", "F183": "W181 1.84"}, "bader_charges_e": {"W181": 3.51, "F183": -0.58}, "homo_lumo_gap_eV": {"r²SCAN+rVV10": 5.94, "HSE06-D3(BJ)": 7.39}}, {"state": "the adsorbed complex", "is": "a minimum off the path, the lowest that was found with the gas whole, which may lie at another site", "energy_eV": -0.87, "lengths_Å": {"W181–F183": 1.87, "W181–O161": 2.07, "F185–H167": 1.66}, "stiff_vibrations_per_cm": [1637, 3181, 3362, 3775], "bonded_neighbours_Å": {"O161": "W181 2.07, Sn147 2.07, Sn150 2.08", "H167": "O174 0.99", "W181": "F186 1.85, F187 1.85, F184 1.86, F183 1.87, F182 1.89, F185 1.96, O161 2.07", "F183": "W181 1.87", "F185": "W181 1.96"}, "bader_charges_e": {"O161": -1.25, "H167": 0.66, "W181": 3.45, "F183": -0.59, "F185": -0.69, "sum over the atoms from the gas": -0.26}, "gap_eV": {"r²SCAN+rVV10": 2.27, "HSE06-D3(BJ)": 3.37}, "dipole_e_Å": -0.39, "other_bonds_since_the_reactants": "O161–W181 and H167–O174 formed, and O161–H167 parted"}, {"state": "the path's start", "is": "a minimum", "energy_eV": -0.64, "lengths_Å": {"H179–F183": 2.8, "W181–O174": 2.05, "O172–H179": 0.97, "H175–O172": 1.64, "W181–F183": 1.86, "O174–H175": 1.01}}, {"state": "saddle 1", "is": "a saddle", "energy_eV": -0.53, "lengths_Å": {"H179–F183": 2.43, "W181–O174": 1.94, "O172–H179": 0.97, "H175–O172": 1.21, "W181–F183": 1.88, "O174–H175": 1.22}, "angles_deg": {"O172–H179–F183": 92, "W181–F183–H179": 124, "F183–W181–O174": 81, "H175–O174–W181": 107}, "imaginary_wavenumber_per_cm": 523, "stiff_vibrations_per_cm": [1660, 3236, 3786], "bonded_neighbours_Å": {"O172": "H179 0.97, H175 1.21, Sn142 2.07", "O174": "H175 1.22, W181 1.94, Sn144 2.11", "H175": "O172 1.21, O174 1.22", "H179": "O172 0.97", "W181": "F185 1.85, F187 1.86, F183 1.88, F186 1.91, F182 1.92, F184 1.99, O174 1.94", "F183": "W181 1.88"}, "bader_charges_e": {"O172": -1.23, "O174": -1.21, "H175": 0.64, "H179": 0.63, "W181": 3.45, "F183": -0.62}, "gap_eV": {"r²SCAN+rVV10": 2.24, "HSE06-D3(BJ)": 3.34}, "dipole_e_Å": -0.76}, {"state": "intermediate 1", "is": "a minimum", "energy_eV": -1.25, "lengths_Å": {"H179–F183": 3.0, "W181–O174": 1.8, "O172–H179": 0.99, "H175–O172": 1.02, "W181–F183": 1.99, "O174–H175": 3.03}, "stiff_vibrations_per_cm": [1619, 2701, 2990, 3255], "bonded_neighbours_Å": {"O172": "H179 0.99, H175 1.02, Sn142 2.11", "O174": "W181 1.80, Sn144 2.01", "H175": "O172 1.02", "H179": "O172 0.99", "W181": "O174 1.80, F185 1.86, F187 1.86, F186 1.91, F184 1.98, F182 1.99, F183 1.99", "F183": "W181 1.99"}, "bader_charges_e": {"O172": -1.29, "O174": -1.11, "H175": 0.7, "H179": 0.66, "W181": 3.43, "F183": -0.68}, "gap_eV": {"r²SCAN+rVV10": 2.24, "HSE06-D3(BJ)": 3.34}, "dipole_e_Å": -0.95}, {"state": "intermediate 2", "is": "a minimum", "energy_eV": -0.87, "lengths_Å": {"H179–F183": 1.81, "W181–O174": 1.8, "O172–H179": 0.98, "H175–O172": 1.03, "W181–F183": 1.93, "O174–H175": 2.93}}, {"state": "saddle 2", "is": "a saddle", "energy_eV": -0.44, "lengths_Å": {"H179–F183": 0.98, "W181–O174": 1.79, "O172–H179": 1.47, "H175–O172": 0.97, "W181–F183": 2.74, "O174–H175": 3.23}, "angles_deg": {"O172–H179–F183": 170, "W181–F183–H179": 104, "F183–W181–O174": 74, "H175–O174–W181": 82}, "imaginary_wavenumber_per_cm": 92, "stiff_vibrations_per_cm": [2804, 3334, 3746], "bonded_neighbours_Å": {"O172": "H175 0.97, Sn142 2.02", "O174": "W181 1.79, Sn144 2.08", "H175": "O172 0.97", "H179": "F183 0.98", "W181": "O174 1.79, F187 1.83, F185 1.87, F184 1.87, F186 1.88, F182 1.94", "F183": "H179 0.98"}, "bader_charges_e": {"O172": -1.24, "O174": -1.08, "H175": 0.61, "H179": 0.72, "W181": 3.41, "F183": -0.77}, "gap_eV": {"r²SCAN+rVV10": 2.1, "HSE06-D3(BJ)": 3.2}, "dipole_e_Å": -0.81}, {"state": "the path's end", "is": "a minimum", "energy_eV": -0.74, "lengths_Å": {"H179–F183": 0.98, "W181–O174": 1.78, "O172–H179": 1.46, "H175–O172": 0.96, "W181–F183": 5.25, "O174–H175": 3.01}, "stiff_vibrations_per_cm": [2818, 3609, 3781], "bonded_neighbours_Å": {"O172": "H175 0.96, Sn142 2.00", "O174": "W181 1.78, Sn144 2.08", "H175": "O172 0.96", "H179": "F183 0.98", "W181": "O174 1.78, F187 1.83, F186 1.86, F185 1.87, F184 1.88, F182 1.91", "F183": "H179 0.98"}, "bader_charges_e": {"O172": -1.24, "O174": -1.07, "H175": 0.61, "H179": 0.73, "W181": 3.41, "F183": -0.78}, "gap_eV": {"r²SCAN+rVV10": 1.93, "HSE06-D3(BJ)": 3.05}, "dipole_e_Å": -0.7}, {"state": "the surface after the step", "is": "a minimum", "lengths_Å": {"W181–O174": 1.78, "H175–O172": 0.96, "O174–H175": 2.99}, "stiff_vibrations_per_cm": [3591, 3783], "bonded_neighbours_Å": {"O172": "H175 0.96, Sn142 1.98", "O174": "W181 1.78, Sn144 2.09", "H175": "O172 0.96", "W181": "O174 1.78, F187 1.83, F186 1.86, F185 1.87, F184 1.88, F182 1.91"}, "bader_charges_e": {"O172": -1.22, "O174": -1.06, "H175": 0.59, "W181": 3.41}, "gap_eV": {"r²SCAN+rVV10": 1.99, "HSE06-D3(BJ)": 3.09}, "band_edges_from_the_vacuum_eV": {"r²SCAN+rVV10": {"highest_filled": -7.97, "lowest_empty": -5.98}, "HSE06-D3(BJ)": {"highest_filled": -8.9, "lowest_empty": -5.81}}, "dipole_e_Å": -0.57}, {"state": "the leaving gas", "is": "a molecule of HF", "lengths_Å": {"H179–F183": 0.92}, "stiff_vibrations_per_cm": [4092], "bonded_neighbours_Å": {"H179": "F183 0.92", "F183": "H179 0.92"}, "bader_charges_e": {"H179": 0.72, "F183": -0.72}, "homo_lumo_gap_eV": {"r²SCAN+rVV10": 9.74, "HSE06-D3(BJ)": 10.74}}]}, "structures": {"about": "Positions in Å of the reacting groups and the atoms that hold them, with the vacuum along +z. The slab is periodic in its plane, so two bonded atoms may be printed a cell apart. The minima and saddles are r²SCAN+rVV10's.", "the path's start": "Sn142 3.28 6.45 18.47; Sn144 5.91 8.27 18.53; O172 3.15 6.94 20.43; O174 5.50 8.13 20.61; H175 4.62 7.64 20.63; H179 2.86 6.23 21.02; W181 5.70 8.92 22.49; F182 6.06 10.55 21.57; F183 4.66 7.42 22.81; F184 3.93 9.52 21.96; F185 5.30 10.13 23.83; F186 7.48 8.69 21.89; F187 6.57 8.16 23.94", "saddle 1": "Sn142 3.29 6.44 18.44; Sn144 5.91 8.26 18.55; O172 3.31 6.91 20.46; O174 5.45 8.05 20.59; H175 4.37 7.47 20.60; H179 3.18 6.23 21.13; W181 5.68 8.82 22.36; F182 6.04 10.52 21.55; F183 4.41 7.51 22.78; F184 3.92 9.61 21.89; F185 5.43 9.90 23.84; F186 7.50 8.74 21.80; F187 6.55 7.74 23.61", "saddle 2": "Sn142 3.29 6.44 18.51; Sn144 5.93 8.26 18.51; O172 3.02 6.40 20.51; O174 5.94 8.29 20.59; H175 2.87 7.29 20.86; H179 4.19 6.03 21.31; W181 5.75 8.54 22.35; F182 5.17 10.35 21.98; F183 5.01 5.95 21.85; F184 3.90 8.25 22.29; F185 5.39 8.92 24.14; F186 7.36 9.51 22.52; F187 6.80 7.17 22.95", "the path's end": "Sn142 3.30 6.44 18.53; Sn144 5.92 8.27 18.48; O172 3.26 6.47 20.53; O174 5.85 8.34 20.55; H175 3.03 7.33 20.91; H179 2.84 5.33 21.35; W181 5.63 8.70 22.28; F182 5.57 10.56 21.88; F183 2.43 4.57 21.82; F184 3.76 8.76 22.11; F185 5.39 9.24 24.05; F186 7.46 8.88 22.56; F187 5.59 6.95 22.83"}, "notes_on_the_results": {"doubts": ["By the adsorbed complex, O161–H167 parted too. The equation doesn't show that, and the energies include it.", "The barrier counts from intermediate 1, in which a bond has already changed, and which lies 0.38 eV below the whole adsorbed gas."]}, "run_times": ["search for the step's paths with the learned potential PET-MAD and D3(BJ) (187 atoms): 16,990 s on 16 vCPUs (AMD EPYC).", "first guesses at the step's saddles with the learned potential PET-MAD and D3(BJ) (187 atoms): 564 s on 16 vCPUs (AMD EPYC).", "searches for saddles and their ends with a learned potential, and not DFT, 3 runs (187 atoms): 43 to 524 s each on one shared H100.", "turning groups about their bonds, with no energies: 4 s on 4 vCPUs (AMD EPYC).", "relaxations with a learned potential, and not DFT, 2 runs (185 to 187 atoms): 32 s each on one shared H100.", "checks of the proposed structures with the learned potential PET-MAD and D3(BJ), 2 runs (187 atoms): 90 to 3,528 s each on 8 vCPUs (Intel Xeon).", "r²SCAN+rVV10 relaxation in our DFT code, with the learned potential PET-MAD choosing the steps, 11 runs (180 to 187 atoms): 81 to 323 s each on 16 vCPUs (AMD EPYC, Intel Xeon).", "r²SCAN+rVV10 single point in our DFT code, with a search for lower electronic states, 17 runs (180 to 187 atoms): 150 to 283 s each on 16 vCPUs (AMD EPYC, AMD EPYC 9755, Intel Xeon, Intel Xeon 6975P-C).", "r²SCAN+rVV10 relaxation of a molecule in our DFT code, with the learned potential PET-MAD choosing the steps, 2 runs (2 to 7 atoms): 19 to 38 s each on 8 vCPUs (AMD EPYC, Intel Xeon).", "r²SCAN+rVV10 single point of a molecule in our DFT code, with a search for lower electronic states, 2 runs (2 to 7 atoms): 23 to 31 s each on 8 vCPUs (AMD EPYC, Intel Xeon).", "r²SCAN+rVV10 search for saddles and their ends in our DFT code, with the learned potential PET-MAD choosing the steps, 3 runs (187 atoms): 1,516 to 7,516 s each on 16 vCPUs (AMD EPYC, Intel Xeon).", "search for the lowest product with the learned potential PET-MAD and D3(BJ) (187 atoms): 1,188 s on 16 vCPUs (AMD EPYC).", "relaxations with the learned potential PET-MAD and D3(BJ) (185 atoms): 279 s on 16 vCPUs (AMD EPYC).", "rev-vdW-DF2 single point in our DFT code, with a search for lower electronic states, 2 runs (180 to 185 atoms): 116 to 196 s each on 16 vCPUs (Intel Xeon).", "RPBE single point in our DFT code, with a search for lower electronic states, 2 runs (180 to 185 atoms): 57 to 128 s each on 16 vCPUs (AMD EPYC, Intel Xeon).", "HSE06-D3(BJ) single point in our DFT code, with a search for lower electronic states (185 atoms): 19 s on one H100.", "ωB97M-V single point in our DFT code, with a search for lower electronic states (185 atoms): 45 s on one H100.", "rev-vdW-DF2 single point of a molecule in our DFT code, with a search for lower electronic states, 2 runs (2 to 7 atoms): 10 to 14 s each on 8 vCPUs (AMD EPYC).", "RPBE single point of a molecule in our DFT code, with a search for lower electronic states, 2 runs (2 to 7 atoms): 8 to 11 s each on 8 vCPUs (AMD EPYC, Intel Xeon).", "HSE06-D3(BJ) single point of a molecule in our DFT code, with a search for lower electronic states (7 atoms): 12 s on one H200.", "ωB97M-V single point of a molecule in our DFT code, with a search for lower electronic states (7 atoms): 14 s on one H200.", "HSE06-D3(BJ) single point of a molecule in our DFT code, with a search for lower electronic states (2 atoms): 15 s on 8 vCPUs (Intel Xeon).", "ωB97M-V single point of a molecule in our DFT code, with a search for lower electronic states (2 atoms): 47 s on 8 vCPUs (Intel Xeon).", "HSE06-D3(BJ) single point in our DFT code, with a search for lower electronic states (180 atoms): 1,215 s on 16 vCPUs (Intel Xeon).", "ωB97M-V single point in our DFT code, with a search for lower electronic states (180 atoms): 1,411 s on 16 vCPUs (Intel Xeon).", "rev-vdW-DF2 single points on 6 structures in our DFT code, with a search for lower electronic states (187 atoms): 687 s on 16 vCPUs (Intel Xeon 6975P-C).", "RPBE single points on 6 structures in our DFT code, with a search for lower electronic states (187 atoms): 497 s on 16 vCPUs (Intel Xeon).", "HSE06-D3(BJ) single points on 6 structures in our DFT code, with a search for lower electronic states (187 atoms): 153 s on one H100.", "ωB97M-V single points on 6 structures in our DFT code, with a search for lower electronic states (187 atoms): 221 s on one H100.", "r²SCAN+rVV10 force constants by finite differences in our DFT code, 7 runs (180 to 187 atoms): 625 to 2,428 s each on 16 vCPUs (AMD EPYC, Intel Xeon).", "r²SCAN+rVV10 force constants by finite differences in our DFT code, 2 runs (2 to 7 atoms): 23 to 131 s each on 8 vCPUs (AMD EPYC)."]}